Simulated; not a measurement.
{"reaction": "Hf(NHMe)4 → Hf(NHMe)3 + NHMe", "what": "Loss of NHMe from tetrakis(methylamido)hafnium as a radical, in the gas", "ligands": {"NHMe": "methylamido"}, "about": "Each species is calculated as one uncharged molecule in vacuum, in its lowest form found, whatever its form in a real solid, liquid or vapour. Molecules are chosen to fill series, and some have never been made.", "series": ["Loss of NHMe from M(NHMe)4 as a radical, in the gas", "Loss of X from HfX4 as a radical, in the gas", "Loss of NHMe from Hf(NHMe)Z3 as a radical, in the gas"], "method": {"program": "The DFT code, in Gaussian basis sets, with all electrons and scalar relativity (X2C).", "structures": "Shapes, conformers and spins were searched with the learned potential OrbMol-v2. The lowest few of each spin were then relaxed in PBE0-D3(BJ), which also gave the harmonic vibrations. That used x2c-TZVPPall on C and H, and the energies' basis on other atoms.", "energies": "Single points on those structures, each with a search for lower electronic states, in x2c-TZVPPall (quadruple zeta from K on) with added diffuse functions, and with no counterpoise correction. Open shells are unrestricted, and so is a singlet where that lowers it. Each species has the spin that is lowest in ωB97M-V, which is the main method. ωB97M(2) is a double hybrid. Its second-order term can fail badly for a partly filled d shell, above all in the first row.", "CCSD(T)": "On restricted Hartree–Fock orbitals, in x2c-TZVPPall, plus MP2's change on going to x2c-QZVPPall with added diffuse functions. Hf to Hg instead have cc-pwCVTZ-PP and cc-pwCVQZ-PP, with core potentials. The valence is correlated, with any shells just under it, and the rest is frozen. It isn't extrapolated to a complete basis.", "thermal_terms": "An ideal gas at 1 bar, of rigid rotors with PBE0-D3(BJ)'s unscaled harmonic vibrations. The entropy of modes under about 100 cm⁻¹ is damped by Grimme's formula. Only one conformer counts, so entropies and free energies of floppy molecules are rough. All the methods share these terms, and the spin–orbit shift.", "charges_and_bond_orders": "Intrinsic charges and spin populations come from the DFT code's own form of intrinsic atomic orbitals, and bond orders are Wiberg–Mayer indices in similar orbitals.", "spin_orbit_coupling": "Its shift is that of self-consistent two-component PBE0, in a triple-zeta basis with spin–orbit core potentials on heavy atoms. A light degenerate radical has its first-order lowering instead, and a free F, Cl or Br atom has its hydride's shift plus that lowering (an atom's from the DFT code's built-in PBE atom)."}, "check_against_measurements": "This reaction counts as unchecked, as the check had too few cases like it. On 30 measured transition metals' bond enthalpies (nearly all to F, Cl or methyl, and none of them to Zr or Hf), ωB97M-V is off by a mean of 18 kJ/mol (4.8%), and passes the marks that were set beforehand.", "check_of_the_search": "Of 139 random reactions that were searched again, with 2.5 times the effort and other random starts, 0 of 263 species and 2 of 32 saddles came out over 4 kJ/mol lower. The largest fall in a barrier was 41 kJ/mol (13%). The reaction enthalpies moved by a mean of 0.1 kJ/mol (0.04%). That leaves out 1 whose repeat hadn't ended.", "products_less_reactants": {"enthalpy_at_298_K_kJ_per_mol": {"ωB97M-V": 411.2, "PBE0-D3(BJ)": 389.7, "r²SCAN-D4": 381.4, "ωB97M(2)": 412.8, "CCSD(T)": 410.5}, "agreement": "The 5 values agree on its sign. They span 31 kJ/mol, or 8% of ωB97M-V's.", "its_parts_kJ_per_mol": {"ωB97M-V electronic energy": 422.1, "spin–orbit shift": 0.2, "PBE0-D3(BJ) zero-point energy": -12.7, "heating to 298 K": 1.6}, "PBE0-D3(BJ)_entropy_at_298_K_J_per_mol_K": 176, "ωB97M-V_Gibbs_energy_at_1_bar_kJ_per_mol": {"298 K": 359, "500 K": 322, "700 K": 286}, "D3(BJ)_dispersion's_part_of_PBE0's_value_kJ_per_mol": 12.6}, "the_broken_bond_in_PBE0-D3(BJ)": {"ligand": "NHMe", "distances_Å": {"Hf–N": 2.038}, "bond_order": 0.97, "relaxed_force_constant_N_per_m": 297, "ligand's_intrinsic_charge_e": -0.37, "ligand's_Bader_charge_e": -0.62, "electronic_energy_to_part_the_unrelaxed_fragments_kJ_per_mol": 431, "their_relaxation_afterwards_kJ_per_mol": {"the rest": -28, "the ligand": -3}}, "ceilings_on_the_rate": {"method": "A rough ceiling, as no path was searched: the equilibrium constant, times the rate at which the two products would rejoin if every collision of hard spheres 5 Å across did so, and at most kT/h. A barrier to rejoining, a change of spin or the need to line up makes the real rate lower, perhaps by powers of ten. It's the forward rate alone, in the high-pressure limit, so a small molecule at a reactor's pressure can be far slower, and a surface far faster. The rates aren't checked against measurements, and an error of 10 kJ/mol changes one 8-fold at 300 °C. The methods share their entropies, whose error can be tenfold too, and isn't in the spread.", "200 °C": {"log10_of_the_rate_per_s": {"ωB97M-V": -26.2, "PBE0-D3(BJ)": -23.8, "r²SCAN-D4": -22.9, "ωB97M(2)": -26.4, "CCSD(T)": -26.1}, "spread_across_methods_in_powers_of_ten": 3.5, "in_ωB97M-V": {"set_by": "the products' parting", "ΔH_kJ_per_mol": 410, "log10_of_the_prefactor_of_exp(−ΔH/RT)_per_s": 19.0}}, "300 °C": {"log10_of_the_rate_per_s": {"ωB97M-V": -18.3, "PBE0-D3(BJ)": -16.4, "r²SCAN-D4": -15.6, "ωB97M(2)": -18.5, "CCSD(T)": -18.3}, "spread_across_methods_in_powers_of_ten": 2.9, "in_ωB97M-V": {"set_by": "the products' parting", "ΔH_kJ_per_mol": 408, "log10_of_the_prefactor_of_exp(−ΔH/RT)_per_s": 18.9}}, "400 °C": {"log10_of_the_rate_per_s": {"ωB97M-V": -12.8, "PBE0-D3(BJ)": -11.1, "r²SCAN-D4": -10.5, "ωB97M(2)": -12.9, "CCSD(T)": -12.7}, "spread_across_methods_in_powers_of_ten": 2.4, "in_ωB97M-V": {"set_by": "the products' parting", "ΔH_kJ_per_mol": 407, "log10_of_the_prefactor_of_exp(−ΔH/RT)_per_s": 18.8}}}, "species": [{"species": "Hf(NHMe)4", "name": "tetrakis(methylamido)hafnium", "formula": "C4H16HfN4", "spin": "singlet", "starts_relaxed": {"by the learned potential": 32, "by DFT, until clearly higher": 3}, "in_PBE0-D3(BJ)": {"bonds_to_the_centre": [{"ligand": "NHMe", "count": 4, "distances_Å": {"Hf–N": 2.037}, "bond_order": 0.99, "relaxed_force_constant_N_per_m": 299, "ligand's_intrinsic_charge_e": -0.36}], "angles_degrees": {"N–Hf–N": [107, 108, 109, 110, 111, 112]}, "centre's_charge_e": {"intrinsic": 1.42, "Bader": 2.48}, "dipole_moment_D": 0.38, "highest_filled_level_eV": -6.1, "orbital_gap_eV": 5.79, "zero_point_energy_kJ_per_mol": 559.6, "entropy_at_298_K_J_per_mol_K": 543, "strongest_harmonic_infrared_bands_[cm⁻¹,km/mol]": [[554, 151], [1114, 189], [1123, 156], [2991, 446], [3037, 159]], "atoms_Å": "Hf 0.000 0.000 0.000; C -0.789 -0.359 3.037; N -0.474 0.501 1.916; H -0.106 -0.215 3.883; H -0.708 -1.408 2.741; H -1.811 -0.217 3.408; H -0.566 1.476 2.171; C -1.762 2.128 -1.348; N -0.433 1.564 -1.218; H -2.163 2.042 -2.365; H -1.804 3.185 -1.061; H -2.460 1.599 -0.690; H 0.236 2.048 -1.800; C 2.709 -1.215 -1.021; N 1.993 -0.393 -0.066; H 3.200 -2.077 -0.552; H 2.014 -1.612 -1.765; H 3.478 -0.654 -1.566; H 2.610 -0.061 0.663; C -0.812 -3.000 -0.049; N -0.971 -1.680 -0.623; H -1.726 -3.373 0.428; H -0.036 -2.982 0.724; H -0.493 -3.745 -0.787; H -1.638 -1.690 -1.381"}}, {"species": "Hf(NHMe)3", "name": "tris(methylamido)hafnium", "formula": "C3H12HfN3", "spin": "doublet", "⟨S²⟩_in_ωB97M-V": 0.752, "starts_relaxed": {"by the learned potential": 32, "by DFT, until clearly higher": 2}, "in_PBE0-D3(BJ)": {"bonds_to_the_centre": [{"ligand": "NHMe", "count": 3, "distances_Å": {"Hf–N": 2.02}, "bond_order": 1.06, "relaxed_force_constant_N_per_m": 315, "ligand's_intrinsic_charge_e": -0.34}], "angles_degrees": {"N–Hf–N": [118, 119, 122]}, "centre's_charge_e": {"intrinsic": 1.01, "Bader": 1.89}, "centre's_intrinsic_spin_population": 1.04, "dipole_moment_D": 0.29, "highest_filled_level_eV": -3.93, "orbital_gap_eV": 2.97, "zero_point_energy_kJ_per_mol": 418.3, "entropy_at_298_K_J_per_mol_K": 474, "strongest_harmonic_infrared_bands_[cm⁻¹,km/mol]": [[476, 118], [1125, 197], [1140, 97], [3003, 291], [3079, 108]], "atoms_Å": "Hf 0.000 0.000 0.000; C -2.567 -1.106 1.478; N -1.157 -1.184 1.158; H -3.123 -1.989 1.142; H -3.019 -0.243 0.981; H -2.748 -0.982 2.551; H -0.733 -1.981 1.616; C -2.054 2.197 -0.985; N -0.724 1.625 -0.952; H -2.478 2.215 -1.995; H -2.081 3.219 -0.590; H -2.735 1.604 -0.368; H -0.089 2.174 -1.520; C 2.684 -1.560 0.357; N 1.951 -0.454 -0.224; H 3.497 -1.228 1.012; H 2.017 -2.173 0.971; H 3.112 -2.226 -0.401; H 2.558 0.118 -0.798"}}, {"species": "NHMe", "name": "methylaminyl radical", "formula": "CH4N", "smiles": "C[NH]", "spin": "doublet", "⟨S²⟩_in_ωB97M-V": 0.754}], "run_times": ["search over shapes, conformers and spins, with the learned potential OrbMol-v2, 3 runs (6 to 25 atoms): 15 to 329 s each on 4 vCPUs (AMD EPYC).", "PBE0-D3(BJ) relaxations and vibrations, in the DFT code (25 atoms): 703 s on 16 vCPUs (AMD EPYC).", "single points in four functionals, with PBE0's charges and bond orders, in the DFT code (25 atoms): 180 s on 16 vCPUs (AMD EPYC).", "PBE0-D3(BJ) relaxations and vibrations, in the DFT code (19 atoms): 2,614 s on 8 vCPUs (Intel Xeon).", "single points in four functionals, with PBE0's charges and bond orders, in the DFT code (19 atoms): 445 s on 8 vCPUs (AMD EPYC).", "PBE0-D3(BJ) relaxations and vibrations, in the DFT code (6 atoms): 23 s on 4 vCPUs (AMD EPYC).", "single points in four functionals, with PBE0's charges and bond orders, in the DFT code (6 atoms): 20 s on 4 vCPUs (AMD EPYC).", "PBE0 single points without and with spin–orbit coupling, in the DFT code, 2 runs (19 to 25 atoms): 32 to 109 s each on 8 vCPUs (AMD EPYC).", "CCSD(T) in a triple-zeta basis, and MP2 in a quadruple-zeta one, in the DFT code (25 atoms): 33 s on one H200.", "CCSD(T) in a triple-zeta basis, and MP2 in a quadruple-zeta one, in the DFT code (19 atoms): 2,088 s on 32 vCPUs (AMD EPYC).", "PBE0 single points without and with spin–orbit coupling, in the DFT code (6 atoms): 8 s on 4 vCPUs (AMD EPYC).", "CCSD(T) in a triple-zeta basis, and MP2 in a quadruple-zeta one, in the DFT code (6 atoms): 11 s on 4 vCPUs (AMD EPYC).", "PBE0-D3(BJ) single points of the two unrelaxed fragments, in the DFT code (19 atoms): 21 s on 8 vCPUs (AMD EPYC)."]}